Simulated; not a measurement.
{"material": "amorphous Si₆₆Y₂₇Mg₇ oxynitride with 30% N", "family": "silicate glasses and oxynitrides", "design": {"base": "Si", "second": "Mg", "second_percent": 7, "third": "Y", "third_percent": 27, "fourth": null, "fourth_percent": 0, "nitrogen": 30}, "nominal_atomic_percent": {"Mg": 2.73, "N": 18.29, "O": 42.67, "Si": 25.77, "Y": 10.54}, "method": "One cell of this glass, which learned potentials quenched from the melt and DFT then relaxed. One cell's values scatter about the glass's. Springs kept the hot anions from pairing. So fast a quench leaves more disorder than a real glass has, and the composition may really crystallise or unmix. VASP then calculated the cells in r²SCAN+rVV10 at one k-point, without spin. A cell counts as relaxed if no force is over 0.15 eV/Å. A learned potential proposes how the ions follow a strain or a field, and directions in which it slides are pinned. That can leave one cell's modulus a fifth too high. The moduli are Voigt's averages, an upper bound. Neighbours are counted within 1.32 times the cation's usual distance to its three nearest anions, and their means are over the cations. The mean bond length averages each kind of bond's median. The formation energy is from the elements' crystals and molecules, whose runs had their own cutoff and k-meshes, with no correction. The electrons' responses are plain r²SCAN's. The spectrum is of independent electrons on a finer mesh, with the empty bands raised by HSE06's shift. Tauc's line is fitted where α is 30,000 to 200,000 per cm, and no gap is given where it ends well below the cells' lowest transitions. The index is at 633 nm, from ε∞ in a finite field, with that spectrum's dispersion.", "check_against_measurements": {"summary": "Against measurements on dense films and bulk glasses of oxides and oxynitrides, this method's mean error, and its root-mean-square error in a change, were: density 1% low and 5% (45 cases); Young's modulus 18% low and 21% (29 cases); index 1% high and 3% (34 cases); dielectric constant κ 3% low and 37% (76 cases); Tauc gap 13% low and 23% (31 cases, and 1 with no value). Over amorphous materials of all sorts, they were 1% high and 2% for 50 bond lengths, and 1% high and 13% for 53 coordination numbers. No formation energy or thermal conductivity was compared.", "properties": {"density": {"bar": "met", "least_change_taken_as_resolved": "12%"}, "Young's modulus": {"bar": "missed, with an error in a change of 21% (23% among films), against a bar of 11% and 64% for predicting no change", "least_change_taken_as_resolved": "26%"}, "refractive index": {"bar": "missed, with an error in a change of 4.1% among films, against a bar of 3.5% and 19% for predicting no change", "least_change_taken_as_resolved": "7%"}, "dielectric constant κ": {"bar": "missed, with an error in a change of 37% (45% among films), against a bar of 15% and 90% for predicting no change", "least_change_taken_as_resolved": "45%"}, "Tauc gap": {"bar": "missed, with an error in a change of 23%, against a bar of 9% and 39% for predicting no change", "least_change_taken_as_resolved": "26%"}, "mean bond length": {"bar": "missed, with an error in a change of 2.7% among films, against a bar of 2% and 22% for predicting no change", "least_change_taken_as_resolved": "4%"}, "mean coordination number": {"bar": "missed, with an error in a change of 13% (15% among films), against a bar of 10% and 69% for predicting no change", "least_change_taken_as_resolved": "17%"}}}, "atoms_in_the_cell": {"Mg": 3, "N": 18, "O": 43, "Si": 26, "Y": 10}, "density_g_per_cm3": 3.331, "youngs_modulus_gpa": 121.885, "mean_coordination": 4.692, "mean_bond_length_angstrom": 1.949, "formation_energy_ev_per_atom": -2.612, "static_dielectric_constant": 8.861, "refractive_index": 1.773, "tauc_gap_ev": 5.173, "bulk_modulus_gpa": 92.665, "shear_modulus_gpa": 47.582, "electronic_dielectric_constant": 3.074, "hse06_gap_between_levels_at_gamma_ev": 4.894, "failures": [], "structure_from_the_learned_potential": {"cubic_cell_side_angstrom": 10.956, "positions_angstrom": {"Mg": [[2.323, 1.586, 9.153], [10.329, 7.99, 6.184], [2.897, 10.427, 3.9]], "N": [[3.401, 5.381, 10.245], [10.143, 3.666, 4.926], [4.414, 7.118, 1.134], [3.098, 4.814, 2.098], [1.386, 6.536, 0.594], [2.239, 9.1, 0.983], [0.943, 6.342, 8.905], [6.937, 5.612, 10.042], [8.88, 2.897, 2.679], [9.011, 5.095, 1.117], [10.707, 8.638, 10.552], [7.456, 6.044, 4.541], [1.035, 9.758, 3.938], [6.594, 10.929, 9.628], [2.807, 3.882, 4.641], [2.252, 7.365, 3.059], [6.722, 9.83, 1.217], [3.244, 5.904, 7.505]], "O": [[5.16, 4.465, 8.532], [0.17, 3.227, 1.063], [2.353, 3.524, 8.762], [2.825, 8.057, 9.558], [9.011, 2.792, 10.653], [2.017, 0.746, 7.277], [2.838, 1.409, 3.695], [0.575, 5.197, 2.912], [4.164, 1.635, 5.991], [7.11, 2.337, 8.496], [10.151, 10.271, 5.894], [5.377, 4.338, 0.988], [8.833, 0.288, 0.237], [4.353, 9.907, 10.427], [10.316, 8.469, 8.048], [10.667, 7.298, 4.421], [9.262, 10.074, 3.453], [0.203, 1.531, 9.718], [9.45, 5.837, 6.347], [4.397, 10.626, 7.926], [4.233, 9.395, 2.686], [10.716, 1.256, 4.038], [6.192, 10.834, 3.68], [4.965, 3.14, 3.777], [4.874, 5.88, 3.8], [8.133, 1.511, 4.773], [10.845, 8.14, 2.137], [1.938, 10.567, 9.562], [4.29, 1.599, 9.745], [1.608, 7.788, 6.613], [7.036, 5.796, 7.231], [10.211, 3.681, 7.815], [6.605, 1.633, 0.906], [8.035, 7.538, 0.498], [9.501, 6.265, 9.644], [0.87, 5.178, 6.391], [5.442, 7.746, 5.549], [6.483, 8.173, 3.26], [7.124, 0.009, 6.994], [3.476, 10.013, 5.702], [9.085, 0.646, 8.698], [5.459, 7.33, 8.637], [8.28, 8.07, 6.15]], "Si": [[0.789, 8.149, 3.595], [3.467, 0.311, 6.69], [10.588, 10.564, 4.319], [9.518, 3.497, 1.217], [4.191, 5.394, 0.848], [8.363, 6.039, 10.848], [3.659, 2.428, 4.663], [9.608, 1.355, 10.104], [3.957, 4.579, 3.606], [1.645, 6.296, 7.244], [0.801, 8.145, 0.778], [7.44, 0.81, 8.3], [10.378, 4.449, 6.42], [3.511, 4.701, 8.643], [6.172, 5.852, 8.567], [2.236, 6.579, 10.043], [1.792, 5.916, 2.181], [9.406, 2.328, 4.221], [10.554, 7.481, 9.298], [7.09, 0.227, 0.291], [5.903, 9.589, 2.691], [7.952, 6.478, 6.094], [2.755, 9.487, 10.371], [3.361, 8.154, 1.96], [4.896, 0.159, 9.414], [6.036, 6.917, 4.305]], "Y": [[9.069, 9.235, 1.35], [7.75, 10.043, 5.267], [6.239, 3.29, 10.239], [0.181, 10.554, 8.021], [5.98, 7.974, 10.705], [1.138, 3.088, 3.271], [3.954, 8.062, 7.01], [6.753, 2.024, 3.096], [0.225, 4.095, 9.622], [9.404, 5.501, 3.518]]}}, "structure_relaxed_by_dft": {"cubic_cell_side_angstrom": 10.948, "positions_angstrom": {"Mg": [[2.305, 1.593, 9.156], [10.321, 7.99, 6.179], [2.903, 10.422, 3.905]], "N": [[3.42, 5.379, 10.228], [10.14, 3.662, 4.936], [4.419, 7.115, 1.13], [3.099, 4.805, 2.086], [1.387, 6.519, 0.585], [2.231, 9.085, 0.982], [0.947, 6.359, 8.894], [6.931, 5.606, 10.019], [8.91, 2.884, 2.68], [8.974, 5.084, 1.123], [10.688, 8.619, 10.55], [7.458, 6.044, 4.527], [1.04, 9.743, 3.928], [6.587, 10.942, 9.625], [2.793, 3.886, 4.629], [2.25, 7.346, 3.049], [6.711, 9.829, 1.217], [3.239, 5.906, 7.504]], "O": [[5.158, 4.453, 8.516], [0.17, 3.243, 1.026], [2.341, 3.528, 8.761], [2.839, 8.057, 9.549], [8.992, 2.787, 10.642], [2.008, 0.751, 7.268], [2.836, 1.407, 3.703], [0.571, 5.176, 2.898], [4.165, 1.646, 6.0], [7.103, 2.341, 8.474], [10.158, 10.257, 5.896], [5.387, 4.33, 0.988], [8.829, 0.281, 0.229], [4.354, 9.907, 10.438], [10.279, 8.454, 8.043], [10.656, 7.283, 4.424], [9.26, 10.067, 3.452], [0.201, 1.523, 9.716], [9.445, 5.84, 6.355], [4.387, 10.635, 7.937], [4.222, 9.395, 2.684], [10.728, 1.253, 4.047], [6.177, 10.838, 3.68], [4.959, 3.144, 3.78], [4.872, 5.876, 3.78], [8.138, 1.502, 4.769], [10.835, 8.118, 2.141], [1.94, 10.558, 9.548], [4.275, 1.612, 9.763], [1.594, 7.801, 6.607], [7.021, 5.784, 7.205], [10.2, 3.684, 7.824], [6.618, 1.643, 0.926], [8.017, 7.535, 0.489], [9.511, 6.237, 9.655], [0.87, 5.179, 6.389], [5.426, 7.731, 5.536], [6.481, 8.177, 3.256], [7.099, 10.933, 6.992], [3.48, 10.01, 5.707], [9.075, 0.644, 8.681], [5.456, 7.329, 8.618], [8.271, 8.07, 6.143]], "Si": [[0.792, 8.131, 3.599], [3.466, 0.321, 6.694], [10.593, 10.554, 4.319], [9.504, 3.494, 1.212], [4.201, 5.392, 0.842], [8.347, 6.03, 10.84], [3.65, 2.437, 4.672], [9.595, 1.353, 10.089], [3.945, 4.58, 3.599], [1.645, 6.301, 7.232], [0.796, 8.128, 0.778], [7.432, 0.809, 8.283], [10.368, 4.449, 6.422], [3.512, 4.692, 8.627], [6.166, 5.843, 8.547], [2.249, 6.572, 10.029], [1.789, 5.899, 2.17], [9.416, 2.324, 4.227], [10.542, 7.474, 9.293], [7.088, 0.234, 0.299], [5.893, 9.592, 2.686], [7.949, 6.476, 6.084], [2.755, 9.484, 10.372], [3.36, 8.142, 1.958], [4.889, 0.173, 9.425], [6.035, 6.91, 4.29]], "Y": [[9.057, 9.21, 1.365], [7.744, 10.035, 5.256], [6.243, 3.28, 10.229], [0.185, 10.534, 8.016], [5.969, 7.982, 10.674], [1.151, 3.063, 3.243], [3.957, 8.074, 7.01], [6.749, 2.031, 3.111], [0.221, 4.112, 9.629], [9.401, 5.478, 3.511]]}}, "run_times": ["melt and quench on the learned potential PET-MAD-S 1.6 (with VASP's single points, to correct its pressure), 6 runs (100 to 105 atoms): 8,613 to 8,938 s each on 4 vCPUs (AMD EPYC).", "r²SCAN+rVV10 relaxation in VASP, 6 runs (100 to 105 atoms): 215 to 1,103 s each on 16 vCPUs (AMD EPYC, Intel Xeon).", "r²SCAN response to a field in VASP, 4 runs (100 to 103 atoms): 1,308 to 2,263 s each on 16 vCPUs (AMD EPYC).", "r²SCAN+rVV10 force constants in VASP, 4 runs (100 to 103 atoms): 480 to 881 s each on 16 vCPUs (AMD EPYC, Intel Xeon).", "r²SCAN+rVV10 elastic constants in VASP, 6 runs (100 to 105 atoms): 691 to 967 s each on 16 vCPUs (AMD EPYC, Intel Xeon).", "HSE06 levels in VASP, 4 runs (100 to 103 atoms): 180 to 360 s each on 16 vCPUs (AMD EPYC, Intel Xeon).", "r²SCAN optical spectrum in VASP, 4 runs (100 to 103 atoms): 460 to 747 s each on 16 vCPUs (AMD EPYC, Intel Xeon)."]}